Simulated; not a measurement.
{"formula": "NaEuSiO4", "space_group": "Pnma", "property": "refractive index and optical absorption", "method": {"name": "r²SCAN by independent particles, moved to HSE06's gap, without excitons, local fields, phonons or spin–orbit coupling", "program": "dft", "known_error": "We have no test on magnets, and in our tests on 54 other crystals with direct gaps over 1.2 eV, it missed the refractive index measured below the gap by 3% on average."}, "notes": ["Spin–orbit coupling, which is left out, splits a partly filled f shell, and may change the gap and this spectrum markedly.", "The onsets share the error of HSE06's gap. We have no test on trivalent europium, whose empty 4f level may set the gap, and in our tests on three chalcogenides of divalent europium, whose gaps start from 4f levels, HSE06 was 1 to 1.5 eV narrower than the measured gap.", "The remaining notes are on the crystal's structure and ground state.", "r²SCAN puts Eu's filled 4f levels too high, which narrows the gap of a compound of divalent Eu or closes it, and its volume can be 5% too small. It also binds trivalent Eu too weakly, by about 0.6 eV for each Eu atom beyond its usual error, in our test against measurement.", "Beside the open 4f shell of trivalent Ce, Eu or Yb, the gap in r²SCAN usually opens at the 4f levels, and was 4 to 8 times too narrow in our tests on five oxides.", "r²SCAN can choose the wrong magnetic order, or give one to a crystal that really has none."], "caution": "Some of these results are doubtful; see the notes after them.", "structure": {"cell": {"a": 11.26, "b": 6.59, "c": 5.122}, "sites": [["Na", "4a", 0, 0, 0], ["Eu", "4c", 0.2193, 0.25, 0.4859], ["Si", "4c", 0.404, 0.25, 0.9319], ["O", "4c", 0.0396, 0.25, 0.6778], ["O", "4c", 0.3942, 0.25, 0.2468], ["O", "8d", 0.1662, 0.5559, 0.2961]], "relaxed_in": "r²SCAN", "starting_structure": "a guess, made by putting other elements into another crystal's structure, and relaxing or resizing it with learned potentials"}, "values": {"refractive_index_at_long_wavelengths": 1.7, "electronic_permittivity": 2.88, "refractive_index_at_589_nm": 1.73, "refractive_index_at_589_nm_by_polarisation": {"along a": 1.77, "along b": 1.73, "along c": 1.69}, "birefringence_at_long_wavelengths": 0.069, "birefringence_at_589_nm": 0.081, "abbe_number": 23, "onset_of_direct_absorption_at_1_per_μm_eV": 3.52, "onset_above_band_gap_eV": 0.1, "onset_of_direct_absorption_at_10_per_μm_eV": 3.61, "direct_absorption_at_589_nm_per_μm": 0, "efficiency_of_an_ideal_solar_cell_0.5_μm_thick_by_direct_absorption_percent": 1.2}, "ground_state": {"method": "r²SCAN", "program": "dft", "energy_above_hull_meV_per_atom": 0, "magnetic_order": "ferromagnetic"}, "notes_on_the_results": {"notes": ["Every transition is moved up by 2.94 eV, which makes the least direct gap 3.42 eV, as in HSE06. That is also its band gap.", "The transition across r²SCAN's least direct gap, at Γ, is forbidden or nearly so: its Kane energy 2|p|²/m is under 0.01 eV. No transition at that point up to 3.0 eV higher has a mean Kane energy of 1 eV.", "Some polarisation reaches 1 per μm at 3.50 eV, and at 3.64 eV all of them do, a spread of 0.14 eV. By axis, it is first reached at 3.64 eV along a, 3.50 eV along b and 3.63 eV along c.", "Up to 10 eV, the mean ε₂, smoothed by 0.1 eV, has peaks of 1.2 at 3.7 eV, 1.2 at 4.5 eV and 0.63 at 5.5 eV.", "The shift exceeds the gap that it corrects, so the strength of the absorption near the edge is uncertain. Where that absorption is strong, the index is uncertain too, even at long wavelengths. In a magnet one shift for all transitions is crude, and those within an ion's own shell, which colour many such crystals, are missing. r²SCAN misplaces the f levels of Eu, so the transitions from or to them are unreliable.", "The remaining notes are on the crystal's structure and ground state.", "Learned potentials relaxed some other structures of this formula and put them higher, and DFT didn't calculate them, so one may still be lower.", "Its Eu has a moment of about 6 μB, which marks it as trivalent, or nearly so. The real trivalent ion has no moment in its ground state, since its orbital moment, which is left out here, cancels its spin. r²SCAN also puts its one empty majority-spin 4f level at or just above the Fermi level, which closes any real gap or makes it far too narrow."]}, "run_times": {"this_property": ["HSE06 single point with band energies (28 atoms, 16 k-points, bands at 5 k-points, spin-polarised): 1.7 min on 16 vCPUs (Intel Xeon).", "r²SCAN single point with independent-particle optics (28 atoms, 128 k-points, 251 bands, k·p interpolation between the k-points, spin-polarised): 3.1 min on 16 vCPUs (Intel Xeon).", "r²SCAN single point with independent-particle optics (28 atoms, 128 k-points, 1 k-point for the optics, 81 empty bands, spin-polarised): 2.0 min on 16 vCPUs (Intel Xeon).", "Together these used 1.8 vCPU-hours."]}}